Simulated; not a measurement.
{"formula": "La2YBi2", "space_group": "P4/mbm", "property": "electric field gradients and quadrupole couplings", "method": {"name": "r²SCAN+rVV10", "program": "dft", "known_error": "In our tests on 74 crystals, none a known magnet or with a U, 83 quadrupole couplings lay typically 10% from the measured ones, but small ones can be far off, and in four salts with nearly degenerate d orbitals Fe's Mössbauer splittings were mostly 1.6 to 3 times too large."}, "notes": ["The gradients are for atoms at rest. Vzz is the tensor's principal value of largest size. A coupling is the size of eQVzz/h, for the isotope's tabulated quadrupole moment Q (Stone, IAEA, INDC(NDS)-0833, 2021, and for Bi arXiv:2503.19488). The gradients are calculated with harder PAW data than usual, which can change the gradients at elements other than Bi by about a tenth.", "Spin–orbit coupling is left out, which can move the gradients at and beside Bi. In our tests it moved some heavy elements' by next to nothing, and Bi's in Bi₂Se₃ by over half."], "caution": "Some of these results are doubtful; see the notes after them.", "structure": {"cell": {"a": 8.59, "c": 4.485}, "sites": [["La", "4g", 0.1504, 0.6504, 0], ["Y", "2b", 0, 0, 0.5], ["Bi", "4h", 0.346, 0.846, 0.5]], "relaxed_in": "r²SCAN+rVV10", "starting_structure": "a calculated one from the Alexandria database"}, "values": {"sites": {"La": {"Vzz_1e21_V_per_m2": 4.39, "asymmetry": 0.43, "isotope": "139La", "quadrupole_coupling_size_MHz": 21.9, "highest_NQR_line_MHz": 4.6}, "Y": {"Vzz_1e21_V_per_m2": -0.84, "asymmetry": 0.17}, "Bi": {"Vzz_1e21_V_per_m2": -5.38, "asymmetry": 0.19, "Vzz_axis": "along c", "isotope": "209Bi", "quadrupole_coupling_size_MHz": 54.9, "highest_NQR_line_MHz": 9.12}}}, "ground_state": {"method": "r²SCAN+rVV10", "program": "dft", "energy_above_hull_meV_per_atom": 15, "magnetic_order": "antiferromagnetic"}, "notes_on_the_results": {"notes": ["By Löwdin's projections, Bi's p orbital along the axis of Vzz holds 1.26 electrons, and the two across it 1.26 each on average. These counts move charge from anions to cations, so they compare only between sites with like neighbours, and to about 0.03 electron. In our tests an imbalance of under 0.2 electron followed the gradient poorly.", "At La and Y, a coarser mesh of k-points may change the gradient by up to a quarter, or by 0.04 × 10²¹ V/m² where it is small.", "The gradients are those of the magnetic state, whose order, uneven filling of the orbitals or slight distortion can give a site a gradient or an asymmetry that the structure's symmetry forbids. Where it makes a site's atoms differ, the largest is given. Vzz runs from −5.38 to −5.08 at Bi and from +3.69 to +4.39 at La. An NQR line leaves out the hyperfine field of that order, which would split it.", "The remaining notes are on the crystal's structure and ground state.", "DFT often gives a metal weak moments that the real one lacks, so this one's may not be real."]}, "run_times": {"this_property": ["r²SCAN+rVV10 single point with electric field gradients, 2 runs (20 atoms, spin-polarised, 800 eV cutoff): 5.1 min (126 k-points) and 19 min (288 k-points) on 16 vCPUs (AMD EPYC).", "r²SCAN+rVV10 single point (20 atoms, 126 k-points, spin-polarised): 2.7 min on 16 vCPUs (AMD EPYC).", "Together these used 7.1 vCPU-hours."]}}